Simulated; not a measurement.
{"material": "monolayer BiOCl on TaN(100)", "family": "contacts to monolayer semiconductors", "design": {"channel": "BiOCl", "contact": "TaN", "face": null}, "system": "monolayer BiOCl on TaN(100)", "channel": "BiOCl", "contact": "TaN", "contact_structure": "rock salt", "contact_face": "(100)", "method": "One unstrained sheet on a slab of the contact, relaxed in r²SCAN+rVV10 by our DFT code, with 0.1 eV of Gaussian smearing, from a structure that the learned potential PET-MAD had chosen and relaxed. The Fermi level and the electrostatic potential are from r²SCAN+rVV10 single points in our DFT code. The work of separation is from r²SCAN+rVV10 single points on the whole and its two parts, in our DFT code. The free sheet's HSE06 band edges, from our DFT code, with spin–orbit shifts from HSE06 runs with and without the coupling in our DFT code, are placed by the electrostatic potential at the sheet's innermost atoms. The values are the cells' weighted mean. The check against measurements used spin–orbit shifts from r²SCAN+rVV10 in VASP, and wasn't repeated with the shifts that are used here.", "check_against_measurements": {"summary": "Against published spectra of 18 monolayers on clean conductors (such as those of Bruix et al.), hole barriers were 0.20 eV off (root mean square, and 0.64 at worst), and the change from one channel to another 0.13 eV off, while three monolayer transistors' electron barriers (Xing et al. and Liu et al.) were 0.16 to 0.63 eV under the calculated ones. The change from one contact to another is much less sure: in those spectra it was 0.23 eV off, no better than predicting no change (0.20), and in devices, mostly of thicker flakes that were calculated as one sheet, it was 0.34 eV off against 0.42, a gain that rests on one laboratory's series, with only 5 of 14 large calculated changes measured at half their size or more. One more measured contact gave no result, as its relaxation didn't settle. A later comparison, with one spectrum each of MoSSe, WSSe, PtTe₂, phosphorene, arsenene and PbI₂ (such as that of Sakano et al.), was worse: their hole barriers were 0.38 eV off (0.73 for phosphorene), and a change of channel 0.41 eV, against 0.73 for predicting none. Beyond those, only the dichalcogenides of Mo and W, PtSe₂, InSe and GaSe were compared. The other properties, the metallic compounds and most of the other contacts weren't.", "properties": {"electron barrier": {"bar": "missed, with an error of 0.23 eV in a change of contact in spectra, against 0.20 for predicting no change, though it met the bar in devices and, over all the spectra, for a change of channel", "least_change_taken_as_resolved": "0.45 eV"}, "hole barrier": {"bar": "missed, with an error of 0.23 eV in a change of contact in spectra, against 0.20 for predicting no change, though it met the bar in devices and, over all the spectra, for a change of channel", "least_change_taken_as_resolved": "0.45 eV"}}, "failed": {"a barrier's change between two contacts, against spectra": "an error in a change of 0.23 eV, against a bar of 0.40 and 0.20 for predicting no change, though it beat that against devices"}}, "limits": "This is an ideal, clean and static contact to an undoped sheet, unlike a metal that is evaporated straight onto one. The free sheet's edges are moved rigidly, which leaves out the contact's screening of the gap and the mixing of their states. Barriers read from transistors can be far lower. Only pure Fe, Co and Ni have spin, and no charge density wave is looked for, though a contact's free top layer can relax into one. The sheet can shift one thin slab's work function by up to about 0.3 eV.", "caution": "Some of these results are doubtful; see the notes after them.", "definitions": "The electron barrier is the sheet's conduction edge less the Fermi level, and the hole barrier the Fermi level less its valence edge. The spacing is between the two facing planes of atoms. The work of separation parts the two without letting either relax.", "free_sheet": {"structure": "matlockite type", "lattice_A": [3.851, 3.851], "ionisation_energy_eV": 8.152, "electron_affinity_eV": 4.731}, "values": {"electron_barrier_eV": null, "hole_barrier_eV": null, "work_function_of_slab_underside_eV": 3.054, "vacuum_level_change_on_adding_sheet_eV": null, "rigid_work_of_separation_J_per_m2": null, "spacing_between_outer_planes_A": null}, "cells": [{"contact_thickness": "4 planes", "contact_strains": [-0.0184, -0.0184], "area_A2": 74.17, "weight": 0.5, "values": {"electron_barrier_eV": null, "hole_barrier_eV": null, "work_function_of_slab_underside_eV": 2.977, "vacuum_level_change_on_adding_sheet_eV": null, "rigid_work_of_separation_J_per_m2": null, "spacing_between_outer_planes_A": null}, "largest_force_eV_per_A": 0.021, "structure_from_learned_potential": {"cell_A": [[3.851, 7.703, 0.0], [-7.703, 3.851, 0.0], [0.0, 0.0, 29.338]], "symbols": ["Bi", "Cl", "Bi", "O", "O", "Cl", "Bi", "Cl", "Bi", "O", "O", "Cl", "Bi", "Cl", "Bi", "O", "O", "Cl", "Bi", "Cl", "Bi", "O", "O", "Cl", "Bi", "Cl", "Bi", "O", "O", "Cl", "Ta", "Ta", "Ta", "Ta", "Ta", "Ta", "Ta", "Ta", "N", "N", "N", "N", "N", "N", "N", "N", "Ta", "Ta", "Ta", "Ta", "Ta", "Ta", "Ta", "Ta", "N", "N", "N", "N", "N", "N", "N", "N", "Ta", "Ta", "Ta", "Ta", "Ta", "Ta", "Ta", "Ta", "N", "N", "N", "N", "N", "N", "N", "N", "Ta", "Ta", "Ta", "Ta", "Ta", "Ta", "Ta", "Ta", "N", "N", "N", "N", "N", "N", "N", "N"], "positions_A": [[-7.205, 11.244, 20.945], [-5.292, 13.186, 22.336], [-5.285, 13.183, 18.432], [-7.214, 13.159, 19.678], [-5.287, 11.243, 19.644], [-7.097, 11.008, 16.652], [-7.214, 15.098, 20.961], [-5.289, 17.014, 22.336], [-5.288, 17.009, 18.437], [-7.206, 17.029, 19.681], [-5.287, 15.094, 19.676], [-7.291, 15.074, 17.041], [-3.355, 7.394, 20.957], [-1.424, 9.327, 22.338], [-1.436, 9.325, 18.458], [-3.349, 9.335, 19.675], [-1.413, 7.391, 19.664], [-3.27, 7.504, 16.989], [-3.368, 11.246, 20.95], [-1.426, 13.177, 22.336], [-1.428, 13.183, 18.448], [-3.368, 13.165, 19.66], [-1.453, 11.254, 19.677], [-3.494, 11.351, 16.664], [-3.36, 15.1, 20.953], [-1.429, 17.011, 22.335], [-1.434, 17.007, 18.421], [-3.358, 17.021, 19.658], [-1.425, 15.094, 19.684], [-3.343, 15.055, 16.986], [0.908, 6.79, 13.89], [1.886, 3.838, 13.812], [-2.943, 8.628, 13.821], [-1.941, 5.762, 13.798], [-0.97, 2.896, 13.806], [0.036, -0.036, 13.895], [-4.831, 4.803, 13.803], [-3.847, 1.932, 13.816], [0.949, 1.916, 14.123], [-5.758, 2.842, 14.118], [-2.891, 3.852, 14.108], [-1.897, 0.976, 14.129], [2.839, 5.769, 14.135], [-3.89, 6.71, 14.112], [-1.024, 7.724, 14.108], [-0.014, 4.832, 14.122], [-1.926, 0.963, 11.867], [2.889, 5.777, 11.867], [-5.777, 2.889, 11.867], [-0.963, 7.703, 11.867], [0.0, 4.814, 11.867], [0.963, 1.926, 11.867], [-3.852, 6.74, 11.867], [-2.889, 3.852, 11.867], [1.926, 3.852, 11.573], [-4.814, 4.814, 11.573], [-1.926, 5.777, 11.573], [-0.963, 2.889, 11.573], [0.0, 0.0, 11.573], [-2.889, 8.666, 11.573], [-3.852, 1.926, 11.573], [0.963, 6.74, 11.573], [-0.963, 2.889, 9.313], [0.0, 0.0, 9.313], [-4.814, 4.814, 9.313], [-3.852, 1.926, 9.313], [0.963, 6.74, 9.313], [1.926, 3.852, 9.313], [-2.889, 8.666, 9.313], [-1.926, 5.777, 9.313], [2.889, 5.777, 9.588], [-3.852, 6.74, 9.588], [-0.963, 7.703, 9.588], [0.0, 4.814, 9.588], [0.963, 1.926, 9.588], [-5.777, 2.889, 9.588], [-2.889, 3.852, 9.588], [-1.926, 0.963, 9.588], [0.0, 4.814, 7.373], [0.963, 1.926, 7.373], [-3.852, 6.74, 7.373], [-2.889, 3.852, 7.373], [-1.926, 0.963, 7.373], [2.889, 5.777, 7.373], [-5.777, 2.889, 7.373], [-0.963, 7.703, 7.373], [0.0, 0.0, 7.0], [-2.889, 8.666, 7.0], [-3.852, 1.926, 7.0], [0.963, 6.74, 7.0], [1.926, 3.852, 7.0], [-4.814, 4.814, 7.0], [-1.926, 5.777, 7.0], [-0.963, 2.889, 7.0]]}, "structure_after_dft": {"cell_A": [[3.851, 7.703, 0.0], [-7.703, 3.851, 0.0], [0.0, 0.0, 29.338]], "symbols": ["Bi", "Cl", "Bi", "O", "O", "Cl", "Bi", "Cl", "Bi", "O", "O", "Cl", "Bi", "Cl", "Bi", "O", "O", "Cl", "Bi", "Cl", "Bi", "O", "O", "Cl", "Bi", "Cl", "Bi", "O", "O", "Cl", "Ta", "Ta", "Ta", "Ta", "Ta", "Ta", "Ta", "Ta", "N", "N", "N", "N", "N", "N", "N", "N", "Ta", "Ta", "Ta", "Ta", "Ta", "Ta", "Ta", "Ta", "N", "N", "N", "N", "N", "N", "N", "N", "Ta", "Ta", "Ta", "Ta", "Ta", "Ta", "Ta", "Ta", "N", "N", "N", "N", "N", "N", "N", "N", "Ta", "Ta", "Ta", "Ta", "Ta", "Ta", "Ta", "Ta", "N", "N", "N", "N", "N", "N", "N", "N"], "positions_A": [[-6.784, 11.526, 20.712], [-4.878, 13.471, 22.084], [-4.875, 13.464, 18.214], [-6.79, 13.442, 19.442], [-4.88, 11.537, 19.437], [-6.802, 11.273, 16.625], [-6.782, 15.388, 20.724], [-4.859, 17.293, 22.083], [-4.858, 17.295, 18.211], [-6.773, 17.333, 19.438], [-4.838, 15.38, 19.437], [-6.796, 15.381, 16.915], [-2.927, 7.694, 20.713], [-0.998, 9.629, 22.084], [-1.003, 9.629, 18.216], [-2.927, 9.637, 19.44], [-1.003, 7.684, 19.403], [-2.881, 7.962, 16.619], [-2.94, 11.539, 20.714], [-0.982, 13.457, 22.085], [-0.985, 13.459, 18.215], [-2.93, 13.463, 19.403], [-1.024, 11.546, 19.443], [-3.192, 11.575, 16.617], [-2.92, 15.386, 20.71], [-1.004, 17.311, 22.094], [-1.001, 17.314, 18.19], [-2.93, 17.287, 19.433], [-0.976, 15.387, 19.437], [-2.649, 15.36, 16.623], [0.975, 6.789, 13.884], [1.873, 3.864, 13.884], [-2.907, 8.615, 13.885], [-1.935, 5.778, 13.813], [-0.96, 2.894, 13.814], [0.046, -0.018, 13.886], [-4.819, 4.806, 13.813], [-3.846, 1.921, 13.813], [0.961, 1.922, 14.139], [-5.745, 2.851, 14.146], [-2.889, 3.85, 14.098], [-1.891, 0.996, 14.147], [2.885, 5.775, 14.179], [-3.89, 6.705, 14.142], [-0.967, 7.702, 14.139], [-0.036, 4.851, 14.144], [-1.926, 0.963, 11.914], [2.889, 5.777, 11.914], [-5.777, 2.889, 11.914], [-0.963, 7.703, 11.914], [0.0, 4.814, 11.914], [0.963, 1.926, 11.914], [-3.852, 6.74, 11.914], [-2.889, 3.852, 11.914], [1.926, 3.852, 11.603], [-4.814, 4.814, 11.603], [-1.926, 5.777, 11.603], [-0.963, 2.889, 11.603], [0.0, 0.0, 11.603], [-2.889, 8.666, 11.603], [-3.852, 1.926, 11.603], [0.963, 6.74, 11.603], [-0.963, 2.889, 9.302], [0.0, 0.0, 9.302], [-4.814, 4.814, 9.302], [-3.852, 1.926, 9.302], [0.963, 6.74, 9.302], [1.926, 3.852, 9.302], [-2.889, 8.666, 9.302], [-1.926, 5.777, 9.302], [2.889, 5.777, 9.572], [-3.852, 6.74, 9.572], [-0.963, 7.703, 9.572], [0.0, 4.814, 9.572], [0.963, 1.926, 9.572], [-5.777, 2.889, 9.572], [-2.889, 3.852, 9.572], [-1.926, 0.963, 9.572], [0.0, 4.814, 7.38], [0.963, 1.926, 7.38], [-3.852, 6.74, 7.38], [-2.889, 3.852, 7.38], [-1.926, 0.963, 7.38], [2.889, 5.777, 7.38], [-5.777, 2.889, 7.38], [-0.963, 7.703, 7.38], [0.0, 0.0, 6.993], [-2.889, 8.666, 6.993], [-3.852, 1.926, 6.993], [0.963, 6.74, 6.993], [1.926, 3.852, 6.993], [-4.814, 4.814, 6.993], [-1.926, 5.777, 6.993], [-0.963, 2.889, 6.993]]}}, {"contact_thickness": "5 planes", "contact_strains": [-0.0184, -0.0184], "area_A2": 74.17, "weight": 0.5, "values": {"electron_barrier_eV": null, "hole_barrier_eV": null, "work_function_of_slab_underside_eV": 3.131, "vacuum_level_change_on_adding_sheet_eV": null, "rigid_work_of_separation_J_per_m2": null, "spacing_between_outer_planes_A": null}, "largest_force_eV_per_A": 0.025, "structure_from_learned_potential": {"cell_A": [[3.851, 7.703, 0.0], [-7.703, 3.851, 0.0], [0.0, 0.0, 31.586]], "symbols": ["Bi", "Cl", "Bi", "O", "O", "Cl", "Bi", "Cl", "Bi", "O", "O", "Cl", "Bi", "Cl", "Bi", "O", "O", "Cl", "Bi", "Cl", "Bi", "O", "O", "Cl", "Bi", "Cl", "Bi", "O", "O", "Cl", "Ta", "Ta", "Ta", "Ta", "Ta", "Ta", "Ta", "Ta", "N", "N", "N", "N", "N", "N", "N", "N", "Ta", "Ta", "Ta", "Ta", "Ta", "Ta", "Ta", "Ta", "N", "N", "N", "N", "N", "N", "N", "N", "Ta", "Ta", "Ta", "Ta", "Ta", "Ta", "Ta", "Ta", "N", "N", "N", "N", "N", "N", "N", "N", "Ta", "Ta", "Ta", "Ta", "Ta", "Ta", "Ta", "Ta", "N", "N", "N", "N", "N", "N", "N", "N", "Ta", "Ta", "Ta", "Ta", "Ta", "Ta", "Ta", "Ta", "N", "N", "N", "N", "N", "N", "N", "N"], "positions_A": [[-3.193, 10.05, 23.197], [-1.273, 11.983, 24.586], [-1.28, 11.978, 20.686], [-3.194, 11.978, 21.922], [-1.269, 10.049, 21.903], [-3.214, 10.025, 19.185], [-3.192, 13.904, 23.208], [-1.265, 15.82, 24.584], [-1.258, 15.82, 20.693], [-3.184, 15.842, 21.919], [-1.262, 13.897, 21.922], [-3.231, 13.963, 19.237], [0.66, 6.205, 23.196], [2.597, 8.129, 24.583], [2.596, 8.127, 20.685], [0.658, 8.126, 21.896], [2.581, 6.201, 21.902], [0.763, 6.328, 18.913], [0.654, 10.044, 23.192], [2.591, 11.969, 24.586], [2.589, 11.975, 20.707], [0.655, 11.959, 21.908], [2.574, 10.053, 21.923], [0.466, 9.962, 18.898], [0.656, 13.896, 23.204], [2.572, 15.822, 24.581], [2.568, 15.823, 20.677], [0.656, 15.817, 21.923], [2.597, 13.891, 21.919], [0.782, 13.828, 19.167], [0.915, 6.652, 16.193], [1.963, 3.899, 16.108], [-2.923, 8.615, 16.108], [-1.913, 5.85, 16.117], [-0.979, 2.817, 16.106], [0.047, 0.049, 16.107], [-4.849, 4.761, 16.108], [-3.782, 1.995, 16.193], [0.994, 1.972, 16.215], [-5.781, 2.834, 16.236], [-2.85, 3.924, 16.22], [-1.934, 0.886, 16.253], [2.911, 5.83, 16.239], [-3.881, 6.697, 16.225], [-0.938, 7.771, 16.276], [-0.041, 4.742, 16.235], [-1.926, 0.963, 13.851], [2.889, 5.777, 13.851], [-5.777, 2.889, 13.851], [-0.963, 7.703, 13.851], [0.0, 4.814, 13.851], [0.963, 1.926, 13.851], [-3.852, 6.74, 13.851], [-2.889, 3.852, 13.851], [1.926, 3.852, 14.124], [-4.814, 4.814, 14.124], [-1.926, 5.777, 14.124], [-0.963, 2.889, 14.124], [0.0, 0.0, 14.124], [-2.889, 8.666, 14.124], [-3.852, 1.926, 14.124], [0.963, 6.74, 14.124], [-0.963, 2.889, 11.878], [0.0, 0.0, 11.878], [-4.814, 4.814, 11.878], [-3.852, 1.926, 11.878], [0.963, 6.74, 11.878], [1.926, 3.852, 11.878], [-2.889, 8.666, 11.878], [-1.926, 5.777, 11.878], [2.889, 5.777, 11.543], [-3.852, 6.74, 11.543], [-0.963, 7.703, 11.543], [0.0, 4.814, 11.543], [0.963, 1.926, 11.543], [-5.777, 2.889, 11.543], [-2.889, 3.852, 11.543], [-1.926, 0.963, 11.543], [0.0, 4.814, 9.315], [0.963, 1.926, 9.315], [-3.852, 6.74, 9.315], [-2.889, 3.852, 9.315], [-1.926, 0.963, 9.315], [2.889, 5.777, 9.315], [-5.777, 2.889, 9.315], [-0.963, 7.703, 9.315], [0.0, 0.0, 9.606], [-2.889, 8.666, 9.606], [-3.852, 1.926, 9.606], [0.963, 6.74, 9.606], [1.926, 3.852, 9.606], [-4.814, 4.814, 9.606], [-1.926, 5.777, 9.606], [-0.963, 2.889, 9.606], [0.963, 6.74, 7.377], [1.926, 3.852, 7.377], [-2.889, 8.666, 7.377], [-1.926, 5.777, 7.377], [-0.963, 2.889, 7.377], [3.852, 7.703, 7.377], [-4.814, 4.814, 7.377], [-3.852, 1.926, 7.377], [0.963, 1.926, 7.0], [-5.777, 2.889, 7.0], [-2.889, 3.852, 7.0], [-1.926, 0.963, 7.0], [2.889, 5.777, 7.0], [-3.852, 6.74, 7.0], [-0.963, 7.703, 7.0], [0.0, 4.814, 7.0]]}, "structure_after_dft": {"cell_A": [[3.851, 7.703, 0.0], [-7.703, 3.851, 0.0], [0.0, 0.0, 31.586]], "symbols": ["Bi", "Cl", "Bi", "O", "O", "Cl", "Bi", "Cl", "Bi", "O", "O", "Cl", "Bi", "Cl", "Bi", "O", "O", "Cl", "Bi", "Cl", "Bi", "O", "O", "Cl", "Bi", "Cl", "Bi", "O", "O", "Cl", "Ta", "Ta", "Ta", "Ta", "Ta", "Ta", "Ta", "Ta", "N", "N", "N", "N", "N", "N", "N", "N", "Ta", "Ta", "Ta", "Ta", "Ta", "Ta", "Ta", "Ta", "N", "N", "N", "N", "N", "N", "N", "N", "Ta", "Ta", "Ta", "Ta", "Ta", "Ta", "Ta", "Ta", "N", "N", "N", "N", "N", "N", "N", "N", "Ta", "Ta", "Ta", "Ta", "Ta", "Ta", "Ta", "Ta", "N", "N", "N", "N", "N", "N", "N", "N", "Ta", "Ta", "Ta", "Ta", "Ta", "Ta", "Ta", "Ta", "N", "N", "N", "N", "N", "N", "N", "N"], "positions_A": [[-3.237, 9.822, 23.333], [-1.39, 11.714, 24.8], [-2.027, 12.276, 18.978], [-3.412, 11.714, 22.258], [-1.338, 9.661, 22.172], [-3.2, 9.075, 18.676], [-3.275, 13.599, 23.424], [-1.406, 15.66, 24.811], [-1.413, 15.45, 20.943], [-3.351, 15.6, 22.067], [-1.411, 13.78, 22.263], [-4.2, 14.443, 18.575], [0.58, 5.97, 23.451], [2.438, 7.818, 24.81], [2.628, 7.884, 20.915], [0.675, 7.868, 22.052], [2.531, 5.873, 21.98], [0.999, 6.233, 18.781], [0.505, 9.844, 23.38], [2.574, 11.814, 24.798], [2.355, 11.799, 21.041], [0.622, 11.779, 22.278], [2.486, 9.817, 22.046], [0.297, 9.621, 18.843], [0.478, 13.65, 23.424], [2.586, 15.522, 24.801], [2.563, 15.629, 20.922], [0.556, 15.523, 21.962], [2.509, 13.743, 22.143], [1.498, 13.539, 18.681], [0.973, 6.781, 16.344], [1.924, 3.848, 16.17], [-2.861, 8.663, 16.267], [-1.911, 5.777, 16.274], [-0.993, 2.872, 16.248], [0.025, -0.022, 16.263], [-4.884, 4.833, 16.45], [-3.81, 1.909, 16.365], [0.934, 1.936, 16.016], [-5.749, 2.86, 16.093], [-2.916, 3.867, 16.169], [-1.898, 0.953, 16.233], [2.884, 5.777, 16.133], [-3.851, 6.729, 16.12], [-0.951, 7.709, 16.237], [0.002, 4.823, 16.123], [-1.926, 0.963, 13.858], [2.889, 5.777, 13.858], [-5.777, 2.889, 13.858], [-0.963, 7.703, 13.858], [0.0, 4.814, 13.858], [0.963, 1.926, 13.858], [-3.852, 6.74, 13.858], [-2.889, 3.852, 13.858], [1.926, 3.852, 14.172], [-4.814, 4.814, 14.172], [-1.926, 5.777, 14.172], [-0.963, 2.889, 14.172], [0.0, 0.0, 14.172], [-2.889, 8.666, 14.172], [-3.852, 1.926, 14.172], [0.963, 6.74, 14.172], [-0.963, 2.889, 11.912], [0.0, 0.0, 11.912], [-4.814, 4.814, 11.912], [-3.852, 1.926, 11.912], [0.963, 6.74, 11.912], [1.926, 3.852, 11.912], [-2.889, 8.666, 11.912], [-1.926, 5.777, 11.912], [2.889, 5.777, 11.483], [-3.852, 6.74, 11.483], [-0.963, 7.703, 11.483], [0.0, 4.814, 11.483], [0.963, 1.926, 11.483], [-5.777, 2.889, 11.483], [-2.889, 3.852, 11.483], [-1.926, 0.963, 11.483], [0.0, 4.814, 9.284], [0.963, 1.926, 9.284], [-3.852, 6.74, 9.284], [-2.889, 3.852, 9.284], [-1.926, 0.963, 9.284], [2.889, 5.777, 9.284], [-5.777, 2.889, 9.284], [-0.963, 7.703, 9.284], [0.0, 0.0, 9.548], [-2.889, 8.666, 9.548], [-3.852, 1.926, 9.548], [0.963, 6.74, 9.548], [1.926, 3.852, 9.548], [-4.814, 4.814, 9.548], [-1.926, 5.777, 9.548], [-0.963, 2.889, 9.548], [0.963, 6.74, 7.353], [1.926, 3.852, 7.353], [-2.889, 8.666, 7.353], [-1.926, 5.777, 7.353], [-0.963, 2.889, 7.353], [3.852, 7.703, 7.353], [-4.814, 4.814, 7.353], [-3.852, 1.926, 7.353], [0.963, 1.926, 6.946], [-5.777, 2.889, 6.946], [-2.889, 3.852, 6.946], [-1.926, 0.963, 6.946], [2.889, 5.777, 6.946], [-3.852, 6.74, 6.946], [-0.963, 7.703, 6.946], [0.0, 4.814, 6.946]]}}], "notes_on_the_results": {"why_null": "Values of electron_barrier_eV, hole_barrier_eV, vacuum_level_change_on_adding_sheet_eV, rigid_work_of_separation_J_per_m2 and spacing_between_outer_planes_A that aren't known to be sound are left out.", "notes": ["the two cells' works of separation differ by a factor of over 1.5, so they are bound in unlike ways, and their mean is neither one's", "in the first cell, the slab has buckled inside, so that in one of its inner planes, which was built flat, two elements lie 0.27 Å apart in height", "in the second cell, the slab has buckled inside, so that in one of its inner planes, which was built flat, two elements lie 0.43 Å apart in height", "a bond in the sheet has changed by over 10%, so the barriers only say where the free sheet's edges would lie"]}, "run_times": ["starting structure from the learned potential PET-MAD, 2 runs (94 to 110 atoms): 58 to 142 s each on 16 vCPUs (AMD EPYC, Intel Xeon).", "r²SCAN+rVV10 relaxation in our DFT code (94 atoms): 950 s on 16 vCPUs (AMD EPYC).", "r²SCAN+rVV10 single point in our DFT code, 2 runs (94 to 110 atoms): 95 to 141 s each on 60 vCPUs (AMD EPYC).", "r²SCAN+rVV10 single points on the whole and its two parts in our DFT code (94 atoms): 381 s on 16 vCPUs (AMD EPYC).", "r²SCAN+rVV10 relaxation in our DFT code, 2 runs (110 atoms): 656 to 747 s each on 60 vCPUs (AMD EPYC).", "r²SCAN+rVV10 single points on the whole and its two parts in our DFT code (110 atoms): 96 s on 60 vCPUs (AMD EPYC).", "HSE06 run on the free sheet of BiOCl for its spin–orbit shifts, without the coupling, started from r²SCAN, in our DFT code (6 atoms): 737 s on 16 vCPUs (Intel Xeon).", "HSE06 run on the free sheet of BiOCl for its spin–orbit shifts, with the coupling, started from r²SCAN, in our DFT code (6 atoms): 1,462 s on 16 vCPUs (Intel Xeon)."]}